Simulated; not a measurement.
{"formula": "Ca2MnWO6", "space_group": "P2_1/c", "property": "band gap and magnetic moments under pressure", "method": {"name": "r²SCAN+U (U = 1.7 eV on Mn and 3 eV on W), from cells of slightly less and more volume with the shape and atoms relaxed, at 0 K", "program": "dft", "known_error": "In our tests of r²SCAN on nine mostly stiff crystals without moments, the gap's dE/d ln V was on average 1.0 eV from the measured one and its dE/dP 7 meV per GPa, though a soft crystal's error per GPa can be many times that, and those tests say nothing of a magnet's slopes."}, "notes": ["The slopes leave out spin–orbit coupling, which can change them.", "The remaining notes are on the crystal's structure and ground state.", "In our tests on oxides of divalent Mn or Ni, the gap in r²SCAN with a U was mostly too narrow, by up to 1.8 eV.", "r²SCAN+U can choose the wrong magnetic order, or give one to a crystal that really has none."], "caution": "The crystal's structure or ground state is in some doubt; see the notes after the results.", "structure": {"cell": {"a": 5.446, "b": 5.668, "c": 9.487, "beta": 124.69}, "sites": [["Ca", "4e", 0.2319, 0.0572, 0.7468], ["Mn", "2a", 0, 0, 0], ["W", "2d", 0.5, 0, 0.5], ["O", "4e", 0.1656, 0.1862, 0.4521], ["O", "4e", 0.2611, 0.7186, 0.4415], ["O", "4e", 0.3673, 0.0386, 0.2651]], "relaxed_in": "r²SCAN+U (U = 1.7 eV on Mn and 3 eV on W)", "starting_structure": "a calculated one from the Materials Project"}, "values": {"gap_slope_with_pressure_meV_per_GPa": -42.4, "gap_slope_with_log_volume_eV": 6.15, "least_direct_gap_slope_with_log_volume_eV": 6.15, "log_moment_slope_with_log_volume": 0.12, "hydrostatic_bulk_modulus_GPa": 145}, "ground_state": {"method": "r²SCAN+U", "program": "dft", "energy_above_hull_meV_per_atom": 0, "band_gap_eV": 2.27, "band_gap_with_spin_orbit_eV": 2.18, "magnetic_order": "antiferromagnetic"}, "notes_on_the_results": {"notes": ["With 2% less and more volume (steps of 0.02 in ln V), and the shape and atoms relaxed, in the same magnetic order, the pressure changes by +3.02 and −2.77 GPa, which is a bulk modulus of 145 GPa. Each 1% of volume changes a by 0.35%, b by 0.29% and c by 0.38%, and the angles too.", "The r²SCAN+U gap changes by −123 meV when squeezed and by +122 meV when stretched, so dE/d ln V is 6.15 eV and dE/dP is −42.4 meV per GPa.", "The gap stays direct, so the least direct gap has nearly the same slope.", "The integral of the spin density's size, which is 0.49 μB per atom, changes by −0.25% when squeezed and by +0.23% when stretched, so d ln m/d ln V is 0.12.", "The remaining notes are on the crystal's structure and ground state.", "Learned potentials relaxed some other structures of this formula and put them higher, and DFT didn't calculate them, so one may still be lower."]}, "run_times": {"this_property": ["r²SCAN+U relaxation in a fixed cell, 9 runs (40 atoms, 80 k-points, spin-polarised): from 43 s (1 step) to 1.9 min (4 steps) on 16 vCPUs (AMD EPYC), summing to 12 min.", "r²SCAN+U single point with band energies, 3 runs (40 atoms, 80 k-points, bands at 71 k-points, spin-polarised): 72 to 98 s each on 16 vCPUs (AMD EPYC), summing to 4.3 min.", "Together these used 4.2 vCPU-hours."]}}